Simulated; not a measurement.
{"formula": "NiAsO2", "space_group": "P2/c", "property": "surface energy and work function", "of": {"face": "(1 0 1)", "terminations": ["O, with NiAs0.5 (out of NiAs) at 0.29 Å and O at 0.59 Å beneath it as cut", "0.5 As (out of NiAs), with O at 1.30 Å beneath it as cut"]}, "method": {"name": "r²SCAN on a slab", "program": "dft", "known_error": "In our r²SCAN tests on four faces of Fe and Ni, work functions were 0.25 to 1.0 eV too low, and Fe's mean surface energy matched measurement; other magnets' are untested."}, "notes": ["The slab was started in the crystal's magnetic order, and no other was tried at the face.", "The surface stress is rough: in our test on one face of a metal, it went from 0.8 to 1.9 N/m with the mesh and the thickness.", "The moments are sizes, for each element's outermost atoms, however deep those lie. Each is within a sphere whose radius is about 0.4 of its atom's shortest bond, so a change in that bond at the face changes the value by that alone.", "The cut isn't flat, but goes round some atoms.", "The cut breaks 6.9 As–O (1.85 Å), 6.9 Ni–O (2.04 Å) and 3.5 As–As (2.65 Å) bonds per nm², for the two new faces together.", "The slab's two sides differ, so its energy and stress are their means, and any pair of numbers is in the order of the terminations.", "The slab's atoms weren't shaken in DFT, so any distortion that orders the orbitals at the face may have been missed. In our tests with a U on six faces whose ions have a choice of orbitals, shaking lowered two surface energies, by 12 and 23%.", "The slab is bare and stoichiometric. A learned potential (PET-OMat) chose its cut and starting positions, from which r²SCAN relaxed it, with its middle held. A reconstruction may have been missed, and no other thickness was tried.", "The remaining notes are on the crystal's structure and ground state.", "Without a U, r²SCAN can turn an insulating oxide or halide with moments into a metal.", "r²SCAN can give a metal moments that are too large, or that the real one lacks, and can choose the wrong order."], "caution": "Some of these results are doubtful; see the notes after them.", "structure": {"cell": {"a": 5.667, "b": 3.229, "c": 5.295, "beta": 108.85}, "sites": [["Ni", "2e", 0, 0.2483, 0.25], ["As", "2f", 0.5, 0.4889, 0.25], ["O", "4g", 0.1941, 0.2478, 0.6483]], "relaxed_in": "r²SCAN", "starting_structure": "a calculated one from the Alexandria database", "slab": {"atoms": 64, "thickness_A": 12.7, "surface_cell": {"a": 6.46, "b": 9.49, "gamma": 70.1}}}, "values": {"mean_surface_energy_J_per_m2": 0.61, "work_function_eV": null, "mean_tensile_surface_stress_averaged_over_directions_N_per_m": 1.1, "outer_atoms_move_out_from_slab_middle_A": [{"O": {"least": -0.13, "greatest": -0.01}}, {"As": -0.23}], "moment_within_spheres_of_topmost_atoms_μB": [{"Ni": 1.49}, {"Ni": 1.54}], "their_moment_within_spheres_in_the_crystal_μB": [{"Ni": 1.61}, {"Ni": 1.61}]}, "ground_state": {"method": "r²SCAN", "program": "dft", "energy_above_hull_meV_per_atom": 216, "magnetic_order": "antiferromagnetic", "kind_of_order_is_decided_in_this_method": false}, "notes_on_the_results": {"notes": ["The crystal has next to no gap, but the slab has one of 0.29 eV, and its Fermi level is taken at the middle of that. So its levels are unreliable, and aren't given as values.", "Relaxing forms new As–O bonds of 1.82 Å in place of severed ones.", "It moves As atoms by up to 1.1 Å, so the values are of a face that has rearranged, and may no longer end as it was cut.", "In r²SCAN+U (U = 2.4 eV on Ni) the crystal is a metal. Here it's relaxed and cut without the U, which our slabs keep only for closed shells, or for magnets with a clear gap. The slab's d or f electrons may still have settled in other orbitals than the crystal's, which isn't checked directly.", "The remaining notes are on the crystal's structure and ground state.", "The crystal's relaxation began in space group R-3m with 4 atoms in the primitive cell, and didn't keep that symmetry.", "The magnetic order is undecided, since the lowest states are too close to rank with confidence.", "The pattern of the opposed spins is in doubt, since the order that was lowest in rougher runs seems to lack a change of structure by which the ground state gained."]}, "run_times": {"this_property": ["The learned potential PET-OMat, first guess at the structure, which DFT may not use (16 atoms): 10 s on 4 vCPUs (AMD EPYC).", "The learned potential PET-OMat, screening and relaxations of candidate slabs, 3 runs (at most 96 atoms): from 47 s (1 face) to 5.6 min (12 faces) on 16 vCPUs, summing to 8.4 min.", "r²SCAN relaxation in a fixed cell, 3 runs (spin-polarised, cell with vacuum): from 1.9 min (32 atoms, 42 k-points, 5 steps) to 9.8 min (64 atoms, 24 k-points, 8 steps) on 16 vCPUs (Intel Xeon), summing to 15 min.", "r²SCAN single point, 6 runs (spin-polarised): from 82 s (16 atoms, 1,053 k-points) to 8.7 min (64 atoms, 54 k-points, cell with vacuum) on 16 vCPUs (Intel Xeon), summing to 24 min.", "r²SCAN single point with band energies, 2 runs (spin-polarised, cell with vacuum): 3.5 min (48 atoms, 81 k-points, bands at 20 k-points) and 12 min (64 atoms, 54 k-points, bands at 17 k-points) on 16 vCPUs (Intel Xeon).", "Together these used 17 vCPU-hours.", "These runs were for 3 cuts of its faces together."]}}